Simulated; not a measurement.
{"formula": "KNO", "space_group": "C2/m", "property": "effective masses", "method": {"name": "r²SCAN without spin–orbit coupling or phonons, as the bare bands' conductivity masses, averaged over each edge's carriers at 300 K", "program": "The DFT code and BoltzTraP2 26.3.1"}, "notes": ["A carrier's mass is the harmonic mean over directions.", "The distance to the next band is the least at one k-point, among the states within 0.1 eV of the edge.", "Coordinates of k are in the reciprocal axes of the conventional cell.", "The remaining notes are on the crystal's structure and ground state.", "The gap in r²SCAN is typically 20 to 30% too narrow, by our tests."], "caution": "Some of these results are doubtful; see the notes after them.", "values": {"electron_mass_mₑ": 3.2, "electron_masses_by_direction_mₑ": {"along b": 1.7, "at 3° from c": 3.2, "at 3° from the normal to the bc plane": 25}, "electron_density_of_states_mass_mₑ": 5.9, "effective_density_of_conduction_states_at_300_K_per_cm3": 3.6e+20, "conduction_bottom_at": "near k = (0.99, 0.46, −0.5)", "distance_to_the_next_conduction_band_eV": 3.88, "hole_mass_mₑ": 3.3, "hole_masses_by_direction_mₑ": {"along c": 1.8, "along b": 4.3, "normal to the bc plane": 8.4}, "hole_density_of_states_mass_mₑ": 6.5, "effective_density_of_valence_states_at_300_K_per_cm3": 4.1e+20, "valence_top_at": "near k = (0.99, 0.46, −0.5)", "distance_to_the_next_valence_band_eV": 0.28}, "structure": {"cell": {"a": 12.292, "b": 3.648, "c": 4.308, "beta": 104.1}, "sites": [["K", "4i", 0.1401, 0, 0.1716], ["N", "4i", 0.4708, 0, 0.3565], ["O", "4i", 0.3595, 0, 0.3351]], "relaxed_in": "r²SCAN", "starting_structure": "a calculated one from the Alexandria database"}, "ground_state": {"method": "r²SCAN", "program": "dft", "energy_above_hull_meV_per_atom": 22, "magnetic_order": "none"}, "notes_on_the_results": {"notes": ["HSE06 puts the valence top at Γ, so the holes' masses may differ from these.", "The remaining notes are on the crystal's structure and ground state.", "The crystal lies 22 meV per atom above another structure of this formula, one built by analogy with a form of NaNO, in space group P2_1/c."], "on_the_method": {"known_error": "We have no test on bands as narrow as its electrons' and holes', whose masses depend strongly on the functional, and whose real carriers often hop as small polarons."}}, "run_times": {"this_property": ["r²SCAN single point with band energies, 6 runs (6 atoms, 120 k-points): from 7 s (bands at 2 k-points) to 9 s (bands at 320 k-points) on 4 vCPUs (Intel Xeon), summing to 50 s.", "BoltzTraP2, band interpolation and Boltzmann transport (6 atoms, 3 bands, 677 irreducible k-points): 10 s on 4 vCPUs (AMD EPYC).", "Together these used 4.0 vCPU-minutes."]}}